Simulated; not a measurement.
{"formula": "CaIr3Si2", "space_group": "P6/mmm", "property": "relaxed structure and formation energy", "method": {"name": "r²SCAN", "program": "our DFT code", "known_error": "On alloys and other crystals with few anions or none in our tests, it missed measured formation enthalpies by 0.05 eV per atom and volumes by 1.5% on average. Its competing phases and elements may have used any of our builds. Put on one zero, their energies agreed within 0.13 meV per atom in nine of ten, but about one magnetic run in fifty ended in another state."}, "notes": ["A learned potential took the relaxation's first steps, and DFT finished it. No distortion of lower symmetry was looked for, except any that an order of spins or orbitals brings, so the crystal may be unstable against one.", "The values with spin–orbit coupling rest on a further run, with no atom moved. All the others leave it out. In our tests on six compounds, our DFT code and VASP differed by 0.01 eV per atom on average in the coupling's effect on the formation energy.", "The hull is built from a list of measured and predicted phases of these elements, in the same method. Most of those were relaxed by a learned potential and then loosely by DFT, which in a few left the potential's cell as it was.", "In our tests the cohesive energies of 22 transition metals missed by 0.4 eV per atom on average, and a compound carries its elements' errors in proportion.", "The states at the Fermi level are averaged over about 0.1 eV.", "The formation energy is relative to fcc Ca, fcc Ir and diamond Si.", "Our list of phases has no other structure of this formula, so none was compared."], "values": {"formation_energy_eV_per_atom": -0.846, "energy_above_hull_meV_per_atom": 62, "cohesive_energy_eV_per_atom": 6.31, "band_gap_eV": 0.0, "states_at_fermi_level_per_eV_per_atom": 0.32, "unenhanced_sommerfeld_coefficient_mJ_per_K2_per_mol_of_atoms": 0.76, "density_g_per_cm3": 11.44, "volume_Å3_per_atom": 16.28, "magnetic_order": "none", "formation_energy_with_spin_orbit_eV_per_atom": -0.825, "band_gap_with_spin_orbit_eV": 0.0, "states_at_fermi_level_with_spin_orbit_per_eV_per_atom": 0.3, "dimensions_of_bonding": 3, "is_polar": false, "nearest_neighbours_Å": {"Ir–Si": 2.42, "Ca–Si": 3.23}, "neighbours": {"Ca": "6 Si at 3.23 Å, 12 Ir at 3.33 Å and 2 Ca at 3.61 Å", "Ir": "4 Si at 2.42 Å, 4 Ir at 2.79 Å and 4 Ca at 3.33 Å", "Si": "6 Ir at 2.42 Å, 3 Ca at 3.23 Å and 3 Si at 3.23 Å"}, "lowest_mixture_of_other_formulas": [{"formula": "Ca5Ir19Si12", "space_group": "P-62m", "share_of_atoms": 0.667, "formation_energy_eV_per_atom": -0.89, "structure_is_by_analogy": true}, {"formula": "CaIr2Si2", "space_group": "I4/mmm", "share_of_atoms": 0.278, "formation_energy_eV_per_atom": -1.022, "structure_is_by_analogy": true}, {"formula": "CaIr2", "space_group": "P6_3/mmc", "share_of_atoms": 0.056, "formation_energy_eV_per_atom": -0.545, "structure_is_by_analogy": true}], "energy_above_that_mixture_meV_per_atom": 62}, "structure": {"cell": {"a": 5.59, "c": 3.61}, "sites": [["Ca", "1a", 0, 0, 0], ["Ir", "3g", 0.5, 0, 0.5], ["Si", "2c", "1/3", "2/3", 0]], "relaxed_in": "r²SCAN", "before_relaxation": {"source": "a calculated one from the Alexandria database", "space_group": "P6/mmm", "cell": {"a": 5.611, "c": 3.663}, "sites": [["Ca", "1a", 0, 0, 0], ["Ir", "3g", 0.5, 0, 0.5], ["Si", "2c", "1/3", "2/3", 0]]}}, "notes_on_the_results": {"notes": ["The relaxed crystal is itself among the listed phases, one from Alexandria.", "No lower state came from starting with parallel spins."]}, "run_times": {"relaxation_and_ground_state": ["The learned potential PET-MAD, first guess at the structure, which DFT may not use (6 atoms): 13 s on 4 vCPUs (AMD EPYC).", "Our DFT code, r²SCAN single point, 5 runs (6 atoms): from 7 s (112 k-points, spin-polarised) to 10 s (490 k-points, spin-polarised, light settings) on 4 vCPUs (AMD EPYC), summing to 43 s.", "Our DFT code, r²SCAN relaxation (6 atoms, 490 k-points, 4 steps): 10 s on 4 vCPUs (AMD EPYC).", "Our DFT code, r²SCAN relaxation (6 atoms, 1,134 k-points, 4 steps): 8 s on 16 vCPUs (AMD EPYC).", "Our DFT code, r²SCAN single point with band energies (6 atoms, 539 k-points, bands at 190 k-points): 10 s on 4 vCPUs (AMD EPYC).", "Our DFT code, r²SCAN single point with density of states (6 atoms, 216 k-points, 1,728-point k-mesh for the density of states): 9 s on 4 vCPUs (AMD EPYC).", "Our DFT code, r²SCAN+SOC single point with density of states (6 atoms, 216 k-points, 1,728-point k-mesh for the density of states): 12 s on 16 vCPUs (AMD EPYC).", "Together these used 11 vCPU-minutes."]}}